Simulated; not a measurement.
{"formula": "C4H9ClN2", "space_group": "C2/c", "property": "band gap", "method": {"name": "HSE06, without phonons or spin–orbit coupling, but for the values that name the coupling", "program": "dft", "known_error": "In our tests on crystals of molecules or rare-gas atoms, HSE06's gap was 2 to 4.6 eV narrower than our G₀W₀'s and 3.8 narrower than one measured band gap, though 0.3 above one edge of absorption."}, "notes": ["HSE06's band edges were sought on its k-mesh, at points where the ground state's bands lie at or near their edges, and where its own levels pointed to a narrower gap. So a place that symmetry doesn't fix is usually taken from those bands, and is only rough.", "Coordinates of k are in the reciprocal axes of the conventional cell."], "values": {"band_gap_eV": 5.68, "gap_type": "indirect, but nearly direct", "valence_top_at": "Γ", "conduction_bottom_at": "near k = (0, 0.67, 0)", "least_direct_gap_eV": 5.71, "least_direct_gap_at": "Γ", "band_gap_with_spin_orbit_eV": 5.66}, "structure": {"cell": {"a": 11.5, "b": 10.603, "c": 10.693, "beta": 117.63}, "sites": [["C", "8f", 0.1087, 0.0007, 0.4352], ["C", "8f", 0.1356, 0.1245, 0.5149], ["C", "8f", 0.1856, 0.0998, 0.4087], ["C", "8f", 0.224, 0.1257, 0.667], ["H", "8f", 0.0081, 0.0155, 0.8574], ["H", "8f", 0.0541, 0.1892, 0.4841], ["H", "8f", 0.1113, 0.4437, 0.1693], ["H", "8f", 0.1073, 0.2501, 0.7012], ["H", "8f", 0.1383, 0.1542, 0.3121], ["H", "8f", 0.1426, 0.5026, 0.3346], ["H", "8f", 0.1604, 0.0821, 0.9939], ["H", "8f", 0.2099, 0.4149, 0.5516], ["H", "8f", 0.248, 0.1977, 0.8534], ["N", "8f", 0.1676, 0.4427, 0.2761], ["N", "8f", 0.1907, 0.1968, 0.7465], ["Cl", "8f", 0.0737, 0.3566, 0.9448]], "relaxed_in": "r²SCAN+rVV10", "starting_structure": "a measured one from the Crystallography Open Database"}, "ground_state": {"method": "r²SCAN+rVV10", "program": "dft", "energy_above_hull_meV_per_atom": 134, "band_gap_eV": 4.7, "magnetic_order": "none"}, "notes_on_the_results": {"notes": ["The gap with spin–orbit coupling is HSE06's, less the 0.02 eV that the coupling takes from the gap in r²SCAN on this structure."]}, "run_times": {"this_property": ["HSE06 single point with band energies (64 atoms, 9 k-points, bands at 5 k-points): 22 s on 16 vCPUs (AMD EPYC).", "r²SCAN single point, 2 runs (64 atoms): 7 s (18 k-points) and 16 s (72 k-points) on 16 vCPUs.", "r²SCAN single point with band energies, 2 runs (64 atoms, 18 k-points): 8 s (bands at 13 k-points) and 18 s (bands at 54 k-points) on 16 vCPUs.", "r²SCAN+SOC single point with band energies (64 atoms, 18 k-points, with a search for the band edges over many further k-points): 31 s on 16 vCPUs (Intel Xeon).", "Together these used 27 vCPU-minutes.", "Of these, the runs added for a study of the band edges with spin–orbit coupling (methods run: r²SCAN, r²SCAN+SOC) used 21 vCPU-minutes.", "A calculation may also rest on runs that weren't added for it."]}}